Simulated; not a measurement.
{"formula": "MoNiPt4", "space_group": "P2/c", "property": "relaxed structure and formation energy", "method": {"name": "r²SCAN", "program": "our DFT code", "known_error": "On magnetic metals in our tests, it missed measured formation enthalpies by 0.08 eV per atom and volumes by 2% on average. Its competing phases and elements may have used any of our builds. Put on one zero, their energies agreed within 0.13 meV per atom in nine of ten, but about one magnetic run in fifty ended in another state."}, "notes": ["A learned potential took the relaxation's first steps, and DFT finished it. No distortion of lower symmetry was looked for, except any that an order of spins or orbitals brings, so the crystal may be unstable against one.", "The values with spin–orbit coupling rest on a further run, with no atom moved and the spins started along c. All the others leave it out. In our tests on six compounds, our DFT code and VASP differed by 0.01 eV per atom on average in the coupling's effect on the formation energy.", "The hull is built from a list of measured and predicted phases of these elements, in the same method. Most of those were relaxed by a learned potential and then loosely by DFT, which in a few left the potential's cell as it was.", "In our tests the cohesive energies of 22 transition metals missed by 0.4 eV per atom on average, and a compound carries its elements' errors in proportion.", "The states at the Fermi level are averaged over about 0.1 eV.", "A label such as Pt1 counts that element's sites, in the structure's order.", "The formation energy is relative to bcc Mo, ferromagnetic fcc Ni and fcc Pt.", "Our list of phases has no other structure of this formula, so none was compared.", "r²SCAN can give a metal moments that are too large, or that the real one lacks, and can choose the wrong order."], "caution": "Some of these results are doubtful; see the notes after them.", "values": {"formation_energy_eV_per_atom": -0.172, "energy_above_hull_meV_per_atom": 85, "cohesive_energy_eV_per_atom": 5.67, "band_gap_eV": 0.0, "states_at_fermi_level_per_eV_per_atom": 0.66, "unenhanced_sommerfeld_coefficient_mJ_per_K2_per_mol_of_atoms": 1.55, "density_g_per_cm3": 17.63, "volume_Å3_per_atom": 14.68, "magnetic_order": "antiferromagnetic", "kind_of_order_is_decided_in_this_method": false, "net_moment_μB_per_formula_unit": 0.0, "formation_energy_with_spin_orbit_eV_per_atom": -0.159, "band_gap_with_spin_orbit_eV": 0.0, "states_at_fermi_level_with_spin_orbit_per_eV_per_atom": 0.71, "dimensions_of_bonding": 3, "is_polar": false, "nearest_neighbours_Å": {"Mo–Pt": 2.69, "Ni–Pt": 2.69}, "neighbours": {"Mo": "10 Pt at 2.69 to 2.77 Å and 2 Mo at 2.79 Å [anticuboctahedron]", "Ni": "10 Pt at 2.69 to 2.76 Å and 2 Ni at 2.80 Å [anticuboctahedron]", "Pt1": "2 Ni at 2.69 and 2.73 Å, 7 Pt at 2.73 to 2.80 Å and 3 Mo (1 at 2.74, 1 at 2.75 and 1 at 2.77 Å) [anticuboctahedron]", "Pt2": "2 Mo at 2.69 and 2.76 Å, 7 Pt at 2.72 to 2.80 Å and 3 Ni (2 at 2.74 and 1 at 2.76 Å) [anticuboctahedron]"}, "shortest_distances_of_other_pairs_Å": {"Mo–Ni": 3.82}, "lowest_mixture_of_other_formulas": [{"formula": "MoPt4", "space_group": "I4/m", "share_of_atoms": 0.417, "formation_energy_eV_per_atom": -0.279, "structure_is_by_analogy": true}, {"formula": "NiPt", "space_group": "P4/mmm", "share_of_atoms": 0.333, "formation_energy_eV_per_atom": -0.132, "structure_is_from": "the Materials Project"}, {"formula": "MoPt2", "space_group": "Immm", "share_of_atoms": 0.25, "formation_energy_eV_per_atom": -0.387, "structure_is_from": "the Materials Project"}], "energy_above_that_mixture_meV_per_atom": 85}, "structure": {"cell": {"a": 6.949, "b": 4.76, "c": 5.365, "beta": 96.96}, "sites": [["Mo", "2e", 0, 0.0813, 0.25], ["Ni", "2f", 0.5, 0.4164, 0.25], ["Pt", "4g", 0.169, 0.4151, 0.9182], ["Pt", "4g", 0.3334, 0.0841, 0.5873]], "relaxed_in": "r²SCAN", "before_relaxation": {"source": "a calculated one from the Alexandria database", "space_group": "P2/c", "cell": {"a": 6.985, "b": 4.813, "c": 5.394, "beta": 96.96}, "sites": [["Mo", "2e", 0, 0.0808, 0.25], ["Ni", "2f", 0.5, 0.4157, 0.25], ["Pt", "4g", 0.1698, 0.4138, 0.9207], ["Pt", "4g", 0.3329, 0.0874, 0.5844]]}}, "notes_on_the_results": {"notes": ["The magnetic order is undecided, since the lowest states are too close to rank with confidence."]}, "run_times": {"relaxation_and_ground_state": ["The learned potential PET-OMat, first guess at the structure, which DFT may not use (12 atoms): 10 s on 4 vCPUs (AMD EPYC).", "Our DFT code, r²SCAN single point, 2 runs (12 atoms): 26 s (240 k-points, light settings) and 27 s (60 k-points, spin-polarised) on 4 vCPUs (Intel Xeon).", "Our DFT code, r²SCAN single point, 18 runs (spin-polarised): from 21 s (12 atoms, 280 k-points, light settings) to 2.4 min (24 atoms, 120 k-points, light settings) on 16 vCPUs, summing to 21 min.", "Our DFT code, r²SCAN relaxation, 3 runs (spin-polarised): from 42 s (12 atoms, 210 k-points, 5 steps) to 3.2 min (24 atoms, 252 k-points, 4 steps) on 16 vCPUs (Intel Xeon), summing to 5.3 min.", "Our DFT code, r²SCAN single point with band energies (24 atoms, 252 k-points, bands at 200 k-points, spin-polarised): 3.8 min on 16 vCPUs (Intel Xeon).", "Our DFT code, r²SCAN single point with density of states (24 atoms, 60 k-points, 480-point k-mesh for the density of states, spin-polarised): 2.2 min on 16 vCPUs (Intel Xeon).", "Our DFT code, r²SCAN+SOC single point with density of states (24 atoms, 60 k-points, 480-point k-mesh for the density of states): 8.8 min on 16 vCPUs (Intel Xeon).", "Together these used 11 vCPU-hours."]}}